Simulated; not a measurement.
{"formula": "KSeF6", "space_group": "R-3m", "property": "refractive index and optical absorption", "method": {"name": "r²SCAN by independent particles, moved to HSE06's gap, without excitons, local fields, phonons or spin–orbit coupling", "program": "dft", "known_error": "We have no test on magnets, and in our tests on 54 other crystals with direct gaps over 1.2 eV, it missed the refractive index measured below the gap by 3% on average."}, "notes": ["The onsets share the error of HSE06's gap. We have no test on such magnets, and in our tests on 44 magnetic insulators of 3d metals HSE06 missed the measured gap by 0.7 eV on average.", "The remaining notes are on the crystal's structure and ground state.", "r²SCAN can choose the wrong magnetic order, or give one to a crystal that really has none."], "caution": "Some of these results are doubtful; see the notes after them.", "values": {"refractive_index_at_long_wavelengths": 1.62, "electronic_permittivity": 2.61, "refractive_index_at_589_nm": 0.91, "refractive_index_at_589_nm_by_polarisation": {"across c": 1.07, "along c": 0.42}, "birefringence_at_long_wavelengths": 0.061, "birefringence_at_589_nm": 0.655, "abbe_number": null, "onset_of_direct_absorption_at_1_per_μm_eV": 1.77, "onset_above_band_gap_eV": 0.03, "onset_of_direct_absorption_at_10_per_μm_eV": 1.91, "direct_absorption_at_589_nm_per_μm": 2.0, "efficiency_of_an_ideal_solar_cell_0.5_μm_thick_by_direct_absorption_percent": 11.4}, "structure": {"cell": {"a": 7.516, "c": 7.235}, "sites": [["K", "3a", 0, 0, 0], ["Se", "3b", 0, 0, 0.5], ["F", "18h", 0.1133, 0.8867, 0.6493]], "relaxed_in": "r²SCAN", "starting_structure": "a calculated one from the Alexandria database"}, "ground_state": {"method": "r²SCAN", "program": "dft", "energy_above_hull_meV_per_atom": 48, "magnetic_order": "antiferromagnetic"}, "notes_on_the_results": {"notes": ["Every transition is moved up by 1.01 eV, which makes the least direct gap 1.74 eV, as in HSE06. That is also its band gap.", "The transition across r²SCAN's least direct gap is forbidden or nearly so: its Kane energy 2|p|²/m is under 0.01 eV. No transition at that point up to 3.0 eV higher has a mean Kane energy of 1 eV.", "The polarisations' onsets lie close together: their spread, from where one reaches 1 per μm to where all do, is 0.03 eV.", "Up to 9 eV, the mean ε₂, smoothed by 0.1 eV, has peaks of 2.6 at 2.0 eV, 1.0 at 5.7 eV and 4.6 at 6.8 eV.", "Light of 589 nm lies above the direct gap, so the index there is the real part of a complex one, which we haven't tested and which can change fast with the wavelength. The mean index doesn't rise from 656 nm to 486, where it is 2.52 and 1.46, so it has no Abbe number.", "Sunlight (AM1.5G) offers 21.3 mA/cm² above the band gap of 1.74 eV, of which a film 500 nm thick on a mirror, with no reflection at its front, absorbs 8.7. With only the radiative loss of a perfect absorber with that gap, a film's efficiency would be 11.4%. That is as uncertain as the absorption near the edge.", "The shift exceeds the gap that it corrects, so the strength of the absorption near the edge is uncertain. Where that absorption is strong, the index is uncertain too, even at long wavelengths. In a magnet one shift for all transitions is crude, and those within an ion's own shell, which colour many such crystals, are missing.", "The remaining notes are on the crystal's structure and ground state.", "Where a spin is spread over several atoms, as here, the gap in r²SCAN was typically about half of HSE06's in our tests."]}, "run_times": {"this_property": ["HSE06 single point with band energies (32 atoms, 25 k-points, bands at 3 k-points, spin-polarised): 2.5 min on 16 vCPUs (Intel Xeon).", "r²SCAN single point with independent-particle optics (32 atoms, 108 k-points, 233 bands, k·p interpolation between the k-points, spin-polarised): 1.7 min on 16 vCPUs (Intel Xeon).", "r²SCAN single point with independent-particle optics (32 atoms, 108 k-points, 1 k-point for the optics, 42 empty bands, spin-polarised): 26 s on 16 vCPUs (Intel Xeon).", "Together these used 74 vCPU-minutes."]}}